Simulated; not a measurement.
{"material": "Hf0.5Zr0.5O2 with Gd on 6.25% of the cation sites and compensating vacancies on 1.56% of the O sites, as a (001) film at +2% biaxial strain", "series": ["Hf0.5Zr0.5O2 with 2 X on cation sites and 1 anion vacancy, in a cell of 32 formula units, as a (001) film at +2% strain: the element X changes", "Hf0.5Zr0.5O2 with 2 Gd on cation sites and 1 anion vacancy, in a cell of 32 formula units, as a (001) film: the strain changes", "Fluorite oxides with 2 Gd on cation sites and 1 anion vacancy, in a cell of 32 formula units, as a (001) film at +2% strain: the host changes", "Hf0.5Zr0.5O2 with 2n Gd on cation sites and n anion vacancies, in a cell of 32 formula units, as a (001) film at +2% strain: the number n changes"], "method": "Plane-wave PAW DFT in our DFT code, with static nuclei, in a neutral periodic cell of 32 formula units, Hf15Zr15Gd2O63. Structures were searched with the learned potential PET-MAD, which also proposed the steps, and relaxed on r²SCAN+rVV10's forces at the k-point (¼, ¼, ¼). Values in r²SCAN, PBEsol and LDA are each relaxed again in that functional, on its own lattice, and HSE06's are single points on the r²SCAN+rVV10 structures. Energies, gaps and charges are taken on four k-points that include Γ, after a search for lower electronic states, which also tries spin in the main method, and in the others if the gap is narrow. A gap is between the last filled and the first empty level there, a defect's included. The smooth cutoff is centred at 570 eV, or 510 eV in HSE06. The film is a bulk cell with no surfaces, whose plane is held at this strain from the same composition's stress-free polar phase (positive is tensile). It can stretch and shear out of that plane. The polar phase's long axis is a, its polar and spacer layers alternate along b, and its polar axis is c. Space groups are those of the pure oxides. Each phase was tested for a plateau by relaxing its atoms further, towards 0.001 eV/Å, and then its cell if they moved, and any fall of over 0.5 meV per formula unit was kept. The cations are in one fixed quasi-random arrangement. The 4f shell of Gd is held in the core. Coordinations are Hoppe's effective ones, with their weighted bond lengths. PET-MAD tried each compensating vacancy or guest anion on each site in turn, separately in each stress-free phase. The search for the tetragonal phase leans against forms in which Hf and Zr lose their eighth bond, and of two searches for a sevenfold phase, one that keeps it whole is preferred to one that half collapses. Each rival phase is clamped to the same plane, in the lowest of the orientations that fit it best. The polar phase has the film's named orientation, and is listed again in its own lowest one, which is the fair match for its rivals. Lattices are in the first one's axes. The orientations that are tried follow the pure phase's shape and symmetry, so with dopants or vacancies an untried one can lie lower. The other methods keep the main one's orientations, which needn't be their lowest, as the functionals differ in how far they favour a denser one. A phase that wasn't found may last in an orientation that fits less well. Two cells' levels are lined up by the mean electrostatic potential at their O atoms. There is no vibrational, surface or interface energy.", "known_errors": ["The checks against measurements give mean differences, for r²SCAN+rVV10 unless another method is named. Our marks were set beforehand. A value's is in brackets, and changes between compositions or stresses have to be within 50% of their size, with 80% going the right way.", "The polar phase's lattice constants, against measured ones of HfO2 with Ce, Y or Zr and of ZrO2: 0.6% off on 16 values (mark 1%). This met our marks.", "The HSE06 gap, against a film of Hf0.5Zr0.5O2: 6% too high on 1 value (mark 10%). This met our marks.", "The tetragonal phase's energy over the monoclinic's at 0 K, against the heats of that change in hot HfO2 and ZrO2: 28% too high on 2 values (mark 30%); the change is 98% off. This missed our marks.", "Whether the dopants with which one lab found a high remanent polarisation (Y, La, Sr, Ba, Nd, Sm and Er) favour polar over monoclinic HfO2, at 6.25%, more than those with a low one (Al, Ga, In, Mg, Co and Ni): 42 of 42 pairs go the right way. This met our marks. The order within either group wasn't tested.", "Which way HfO2's phases move with more Y, Sr, Ba, Mg or Ce, against experiment: 5 of 6 go the right way. This met our marks. The wrong one is Mg's.", "Other dopants weren't checked, nor the effects of vacancies or strain.", "VASP's r²SCAN+rVV10 differs by 6% on 23 energies (of 36 meV per formula unit on average).", "In undoped crystals, on 33 energies (of 47 meV per formula unit on average), the differences from the RPA are 6% for r²SCAN+rVV10, 33% for r²SCAN, 13% for PBEsol, 35% for LDA and 50% for HSE06.", "A doped cell's stress-free phases are searched twice, the second time harder. So a lower form may remain.", "Another quasi-random arrangement of the dopants changed 84 energies between phases by 24% on average, and 28 meV per formula unit at most."], "doubts": ["Some of these results are doubtful; see the notes after them."], "energy_over_the_polar_phase_meV_per_formula_unit": {"monoclinic (P2₁/c)": {"r²SCAN+rVV10": -56.6, "r²SCAN": -74.2, "PBEsol": -74.1, "LDA": -62.3, "HSE06": -84.6, "methods_agree_on_the_sign": "yes"}, "antipolar orthorhombic (Pbca)": {"r²SCAN+rVV10": -21.5, "r²SCAN": -15.1, "PBEsol": -18.6, "LDA": -22.9, "HSE06": -10.2, "methods_agree_on_the_sign": "yes"}, "tetragonal (P4₂/nmc)": {"r²SCAN+rVV10": -21.1, "HSE06": -48.9, "methods_agree_on_the_sign": "yes among these, but there is no value in r²SCAN, PBEsol and LDA"}, "best-oriented polar": {"r²SCAN+rVV10": -14.4, "r²SCAN": -14.4, "PBEsol": -13.4, "LDA": -13.3, "HSE06": -13.2, "methods_agree_on_the_sign": "yes"}}, "lowest_of_these": {"r²SCAN+rVV10": "monoclinic", "r²SCAN": "monoclinic", "PBEsol": "monoclinic", "LDA": "monoclinic", "HSE06": "monoclinic"}, "changes": {"from": "Hf0.5Zr0.5O2 with Gd on 6.25% of the cation sites and compensating vacancies on 1.56% of the O sites, as a (001) film at 0% biaxial strain", "the monoclinic (P2₁/c) phase's energy over that of the polar phase in the film's named orientation, in meV per formula unit": {"r²SCAN+rVV10": -40.5, "r²SCAN": -42.4, "PBEsol": -39.8, "LDA": -40.5, "HSE06": -43.8, "methods_agree_on_the_sign": "yes"}, "the antipolar orthorhombic (Pbca) phase's energy over that of the polar phase in the film's named orientation, in meV per formula unit": {"r²SCAN+rVV10": -10.8, "r²SCAN": -8.2, "PBEsol": -10.5, "LDA": -12.8, "HSE06": -5.0, "methods_agree_on_the_sign": "yes"}, "the tetragonal (P4₂/nmc) phase's energy over that of the polar phase in the film's named orientation, in meV per formula unit": {"r²SCAN+rVV10": -48.7, "HSE06": -75.3, "methods_agree_on_the_sign": "yes among these, but there is no value in r²SCAN, PBEsol and LDA"}, "the best-oriented polar phase's energy over that of the polar phase in the film's named orientation, in meV per formula unit": {"r²SCAN+rVV10": -14.4, "r²SCAN": -14.4, "PBEsol": -13.4, "LDA": -13.3, "HSE06": -13.2, "methods_agree_on_the_sign": "yes"}, "the polar phase's gap, in eV": {"r²SCAN+rVV10": -0.02, "r²SCAN": -0.01, "PBEsol": 0.0, "LDA": -0.02, "HSE06": -0.02, "methods_agree_on_the_sign": "too close to tell"}, "the polar phase's last filled and first empty levels, in eV": {"HSE06": [-0.03, -0.05]}}, "phases": {"polar orthorhombic (Pca2₁)": {"search": "PET-MAD relaxed 17 starts, of which 17 kept this phase, and r²SCAN+rVV10 refined 1.", "r²SCAN+rVV10": {"a_b_c_A": [5.374, 5.159, 5.036], "angles_deg": [89.7, 90.1, 90.0], "volume_per_cation_site_A3": 34.9, "by_element": {"Gd": {"coordination": 6.4, "bond_A": 2.311, "bader_charge_e": 2.2}, "Hf": {"coordination": 6.6, "bond_A": 2.142, "bader_charge_e": 2.73}, "Zr": {"coordination": 6.4, "bond_A": 2.151, "bader_charge_e": 2.69}, "O": {"coordination": 3.3, "bond_A": 2.152, "bader_charge_e": -1.36}}, "mean_anion_shifts_from_fluorite_A": {"tetragonal_along_a": 0.37, "polar_along_c": 0.252, "antipolar_along_c": 0.257}, "mean_stress_in_the_plane_GPa": 7.9, "rms_shift_from_the_pure_phase_A": 0.11}, "r²SCAN": {"a_b_c_A": [5.39, 5.172, 5.054], "angles_deg": [89.6, 90.1, 90.0]}, "PBEsol": {"a_b_c_A": [5.364, 5.154, 5.027], "angles_deg": [89.6, 90.0, 90.0]}, "LDA": {"a_b_c_A": [5.317, 5.115, 4.979], "angles_deg": [89.7, 90.0, 90.0]}, "gap_eV": {"r²SCAN+rVV10": 3.75, "r²SCAN": 3.83, "PBEsol": 3.37, "LDA": 3.32, "HSE06": 4.85}, "lowest_sites_found": [{"what": "anion vacancy", "bonded_sites": ["Gd", "Hf", "Zr"], "nearest_dopant_A": 2.1}]}, "monoclinic (P2₁/c)": {"search": "PET-MAD relaxed 18 starts, of which 18 kept this phase, and r²SCAN+rVV10 refined 2.", "r²SCAN+rVV10": {"a_b_c_A": [5.374, 5.159, 5.168], "angles_deg": [90.2, 99.4, 90.0], "volume_per_cation_site_A3": 35.34, "by_element": {"Gd": {"coordination": 6.8, "bond_A": 2.295, "bader_charge_e": 2.2}, "Hf": {"coordination": 6.5, "bond_A": 2.122, "bader_charge_e": 2.72}, "Zr": {"coordination": 6.6, "bond_A": 2.137, "bader_charge_e": 2.68}, "O": {"coordination": 3.4, "bond_A": 2.137, "bader_charge_e": -1.35}}, "mean_stress_in_the_plane_GPa": -0.1}, "r²SCAN": {"a_b_c_A": [5.39, 5.172, 5.181], "angles_deg": [90.2, 99.5, 90.0]}, "PBEsol": {"a_b_c_A": [5.364, 5.154, 5.165], "angles_deg": [90.2, 99.7, 90.0]}, "LDA": {"a_b_c_A": [5.317, 5.115, 5.123], "angles_deg": [90.2, 99.8, 90.0]}, "gap_eV": {"r²SCAN+rVV10": 4.17, "r²SCAN": 4.25, "PBEsol": 3.73, "LDA": 3.66, "HSE06": 5.29}, "last_filled_and_first_empty_levels'_shifts_from_the_polar_phase_eV": {"HSE06": [0.1, 0.53]}, "lowest_sites_found": [{"what": "anion vacancy", "bonded_sites": ["Hf", "Hf", "Zr"], "nearest_dopant_A": 3.6}]}, "antipolar orthorhombic (Pbca)": {"search": "PET-MAD relaxed 18 starts, of which 18 kept this phase, and r²SCAN+rVV10 refined 1.", "r²SCAN+rVV10": {"a_b_c_A": [5.374, 5.159, 4.956], "angles_deg": [90.1, 90.3, 90.0], "volume_per_cation_site_A3": 34.35, "by_element": {"Gd": {"coordination": 6.4, "bond_A": 2.304, "bader_charge_e": 2.2}, "Hf": {"coordination": 6.8, "bond_A": 2.146, "bader_charge_e": 2.73}, "Zr": {"coordination": 6.6, "bond_A": 2.158, "bader_charge_e": 2.68}, "O": {"coordination": 3.4, "bond_A": 2.155, "bader_charge_e": -1.36}}, "mean_stress_in_the_plane_GPa": 6.7}, "r²SCAN": {"a_b_c_A": [5.39, 5.172, 4.972], "angles_deg": [90.1, 90.3, 90.0]}, "PBEsol": {"a_b_c_A": [5.364, 5.154, 4.951], "angles_deg": [90.1, 90.3, 90.0]}, "LDA": {"a_b_c_A": [5.317, 5.115, 4.91], "angles_deg": [90.1, 90.2, 90.0]}, "gap_eV": {"r²SCAN+rVV10": 3.97, "r²SCAN": 4.07, "PBEsol": 3.55, "LDA": 3.48, "HSE06": 5.07}, "last_filled_and_first_empty_levels'_shifts_from_the_polar_phase_eV": {"HSE06": [-0.06, 0.15]}, "lowest_sites_found": [{"what": "anion vacancy", "bonded_sites": ["Gd", "Hf", "Zr"], "nearest_dopant_A": 2.0}]}, "tetragonal (P4₂/nmc)": {"search": "PET-MAD relaxed 18 starts, of which 18 kept this phase, and r²SCAN+rVV10 refined 1.", "r²SCAN+rVV10": {"a_b_c_A": [5.374, 5.159, 5.156], "angles_deg": [90.2, 98.8, 90.0], "volume_per_cation_site_A3": 35.32, "by_element": {"Gd": {"coordination": 6.6, "bond_A": 2.306, "bader_charge_e": 2.21}, "Hf": {"coordination": 6.4, "bond_A": 2.115, "bader_charge_e": 2.71}, "Zr": {"coordination": 6.5, "bond_A": 2.132, "bader_charge_e": 2.68}, "O": {"coordination": 3.3, "bond_A": 2.132, "bader_charge_e": -1.35}}, "mean_stress_in_the_plane_GPa": 0.1, "rms_shift_from_the_pure_phase_A": 0.42, "share_of_Hf_and_Zr_with_eight_bonds_of_those_that_vacancies_allow": 0.0}, "gap_eV": {"r²SCAN+rVV10": 4.42, "HSE06": 5.55}, "last_filled_and_first_empty_levels'_shifts_from_the_polar_phase_eV": {"HSE06": [0.04, 0.74]}, "lowest_sites_found": [{"what": "anion vacancy", "bonded_sites": ["Hf", "Hf", "Zr"], "nearest_dopant_A": 4.2}]}, "best-oriented polar": {"search": "PET-MAD relaxed 18 starts, of which 18 kept this phase, and r²SCAN+rVV10 refined 2.", "r²SCAN+rVV10": {"a_b_c_A": [5.374, 5.159, 5.0], "angles_deg": [89.6, 90.1, 90.0], "volume_per_cation_site_A3": 34.66, "by_element": {"Gd": {"coordination": 6.4, "bond_A": 2.306, "bader_charge_e": 2.2}, "Hf": {"coordination": 6.6, "bond_A": 2.139, "bader_charge_e": 2.73}, "Zr": {"coordination": 6.5, "bond_A": 2.148, "bader_charge_e": 2.69}, "O": {"coordination": 3.3, "bond_A": 2.148, "bader_charge_e": -1.36}}, "mean_stress_in_the_plane_GPa": 5.7}, "r²SCAN": {"a_b_c_A": [5.39, 5.172, 5.017], "angles_deg": [89.6, 90.1, 90.0]}, "PBEsol": {"a_b_c_A": [5.364, 5.154, 4.993], "angles_deg": [89.6, 90.1, 90.0]}, "LDA": {"a_b_c_A": [5.317, 5.115, 4.95], "angles_deg": [89.6, 90.1, 90.0]}, "gap_eV": {"r²SCAN+rVV10": 3.82, "r²SCAN": 3.89, "PBEsol": 3.42, "LDA": 3.38, "HSE06": 4.92}, "last_filled_and_first_empty_levels'_shifts_from_the_polar_phase_eV": {"HSE06": [-0.02, 0.05]}}, "non-polar orthorhombic (Pbcn)": {"not_found": "It wasn't found without stress, so it wasn't tried as a film."}}, "r²SCAN+rVV10_structure_of_the_polar_phase": {"cell_A": [[10.748, 0.0, 0.0], [0.0, 10.318, 0.0], [-0.015, 0.059, 10.071]], "fractional_positions": {"Gd": "0.0097 0.0041 0.0018; 0.2363 0.5112 0.2553", "Hf": "0.0144 0.0088 0.4997; 0.9804 0.2438 0.7510; 0.0162 0.5070 0.5040; 0.9854 0.7421 0.2502; 0.2642 0.2409 0.5018; 0.2666 0.7446 0.5025; 0.5014 0.2374 0.2580; 0.4858 0.2433 0.7509; 0.5143 0.5091 0.9961; 0.5128 0.5113 0.4955; 0.4853 0.7456 0.2492; 0.7338 0.0079 0.7520; 0.7636 0.2450 0.0009; 0.7660 0.2428 0.5023; 0.7667 0.7392 0.9963", "Zr": "0.9819 0.2466 0.2530; 0.0125 0.5086 0.9997; 0.9836 0.7404 0.7489; 0.2333 0.0088 0.2552; 0.2335 0.0039 0.7436; 0.2593 0.2315 0.9801; 0.2359 0.5068 0.7513; 0.2655 0.7435 0.9992; 0.5155 0.0078 0.0019; 0.5164 0.0058 0.5023; 0.4860 0.7422 0.7500; 0.7407 0.0070 0.2495; 0.7338 0.5117 0.2505; 0.7326 0.5066 0.7474; 0.7667 0.7448 0.5000", "O": "0.1484 0.1506 0.1280; 0.1106 0.1430 0.3752; 0.1370 0.1400 0.6204; 0.1185 0.1495 0.8654; 0.0631 0.4054 0.1751; 0.1719 0.4011 0.4412; 0.0640 0.4095 0.6851; 0.1872 0.4107 0.9399; 0.1293 0.6555 0.1216; 0.1107 0.6448 0.3791; 0.1411 0.6395 0.6240; 0.1116 0.6359 0.8715; 0.0727 0.9091 0.1974; 0.1861 0.9133 0.4373; 0.0655 0.9073 0.6768; 0.1886 0.9029 0.9180; 0.3920 0.1434 0.1211; 0.3666 0.1149 0.3724; 0.3909 0.1133 0.6222; 0.3644 0.1022 0.8700; 0.4149 0.3576 0.4009; 0.3156 0.3390 0.6772; 0.4263 0.3464 0.9230; 0.3928 0.6147 0.1219; 0.3697 0.6234 0.3803; 0.3879 0.6067 0.6258; 0.3630 0.6102 0.8744; 0.3237 0.8526 0.1722; 0.4324 0.8493 0.4242; 0.3212 0.8421 0.6742; 0.4373 0.8427 0.9264; 0.6408 0.1427 0.1285; 0.6174 0.1418 0.3806; 0.6404 0.1426 0.6289; 0.6086 0.1424 0.8780; 0.5518 0.4061 0.1705; 0.6716 0.4021 0.4218; 0.5634 0.4045 0.6690; 0.6761 0.4057 0.9235; 0.6376 0.6416 0.1235; 0.6115 0.6427 0.3731; 0.6359 0.6392 0.6215; 0.6136 0.6419 0.8733; 0.5690 0.9122 0.1800; 0.6832 0.9075 0.4264; 0.5686 0.9083 0.6779; 0.6830 0.9094 0.9289; 0.8815 0.1210 0.1317; 0.8622 0.1093 0.3800; 0.8892 0.1095 0.6256; 0.8537 0.1165 0.8712; 0.8105 0.3500 0.1745; 0.9248 0.3472 0.4282; 0.8163 0.3434 0.6753; 0.9311 0.3409 0.9279; 0.8853 0.6113 0.1237; 0.8616 0.6101 0.3735; 0.8874 0.6088 0.6235; 0.8586 0.6000 0.8736; 0.8231 0.8471 0.1697; 0.9322 0.8440 0.4272; 0.8154 0.8441 0.6764; 0.9269 0.8261 0.9209"}}, "notes_on_the_results": {"doubts": ["The cell that is listed as tetragonal is so only on average. It has distorted with the cell's own period, and only 0% of the Hf and Zr that could have eight bonds keep them. An undistorted tetragonal phase would lie higher.", "In r²SCAN, the tetragonal phase distorted past our own limits for counting it as that phase. It ended 0.43 Å rms from the pure tetragonal phase, with 9 atoms over 0.7 Å from its sites, and 28% of the way to the antipolar phase.", "In PBEsol, the tetragonal phase distorted past our own limits for counting it as that phase. It ended 0.43 Å rms from the pure tetragonal phase, with 12 atoms over 0.7 Å from its sites, and 29% of the way to the antipolar phase.", "In LDA, the tetragonal phase distorted past our own limits for counting it as that phase. It ended 0.43 Å rms from the pure tetragonal phase, with 9 atoms over 0.7 Å from its sites, and 28% of the way to the antipolar phase."]}, "run_times": ["one phase's search with PET-MAD, and its r²SCAN+rVV10 relaxations in our DFT code, 3 runs (95 atoms): 1,037 to 1,419 s each on 4 vCPUs (AMD EPYC).", "one phase's search with PET-MAD, and its r²SCAN+rVV10 relaxations in our DFT code, 7 runs (95 atoms): 815 to 3,901 s each on 8 vCPUs (AMD EPYC).", "tighter r²SCAN+rVV10 relaxations of the phases in our DFT code, 6 runs (95 atoms): 62 to 102 s each on 8 vCPUs (AMD EPYC, Intel Xeon).", "one phase's r²SCAN+rVV10 relaxations in our DFT code as a clamped film, with starts and steps from PET-MAD, 5 runs (95 atoms): 179 to 577 s each on 8 vCPUs (AMD EPYC, Intel Xeon).", "r²SCAN+rVV10 single points in our DFT code, with a search for lower electronic states and Bader charges (95 atoms): 1,472 s on 8 vCPUs (AMD EPYC).", "the phases, bands and saddle relaxed again in r²SCAN, in our DFT code, with steps from PET-MAD (95 atoms): 2,601 s on 8 vCPUs (AMD EPYC).", "tighter r²SCAN relaxations of the phases in our DFT code (95 atoms): 429 s on 8 vCPUs (Intel Xeon).", "r²SCAN single points in our DFT code, with a search for lower electronic states (95 atoms): 654 s on 8 vCPUs (AMD EPYC).", "the phases, bands and saddle relaxed again in PBEsol, in our DFT code, with steps from PET-MAD (95 atoms): 8,921 s on 8 vCPUs (Intel Xeon).", "tighter PBEsol relaxations of the phases in our DFT code (95 atoms): 173 s on 8 vCPUs (AMD EPYC).", "PBEsol single points in our DFT code, with a search for lower electronic states (95 atoms): 572 s on 8 vCPUs (AMD EPYC 9755).", "the phases, bands and saddle relaxed again in LDA, in our DFT code, with steps from PET-MAD (95 atoms): 3,985 s on 8 vCPUs (AMD EPYC).", "tighter LDA relaxations of the phases in our DFT code (95 atoms): 141 s on 8 vCPUs (AMD EPYC).", "LDA single points in our DFT code, with a search for lower electronic states (95 atoms): 693 s on 8 vCPUs (Intel Xeon).", "HSE06 single points in our DFT code, with a search for lower electronic states (95 atoms): 6,327 s on 16 vCPUs (Intel Xeon).", "HSE06 single points in our DFT code, with a search for lower electronic states, 2 runs (95 atoms): 19 to 122 s each on one H100."]}